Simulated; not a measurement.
{"material": "amorphous SiO₂/largely crystalline HfO₂ with an oxide layer of 50% Ba and 50% Ta", "family": "dipole layers between amorphous silica and largely crystalline hafnia", "design": {"dopant": "Ta", "codopant": "Ba", "share": 50}, "added_cations_1e14_per_cm2": {"Ba": 3.63, "Ta": 3.63}, "method": "Learned potentials made this structure. NEP89 quenched the two films, and PET-MAD relaxed them, and then, with every mass set to 25 u, melted the middle of the stack at 5000 K, held it at 3200 K for 4.5 ps, cooled it to 1400 K in 9 ps and then to 100 K, and relaxed it. r²SCAN at 500 eV (PAW, Γ point, dipole correction) then relaxed it for up to 12 steps, towards 0.12 eV/Å. Atoms tagged 0 stayed where the potentials put them, and those tagged 2 moved as one body. The undoped stacks' and crystalline oxides' values were calculated beforehand in the DFT code, with the same PAW files. A threshold shift is the vacuum step of a blank, which is the same stack with a layer of HfO₂, less this stack's.", "check_against_measurements": "This method missed its check: for six elements, differences between mean shifts were 0.32 V off, where 0.25 was allowed and predicting no change gives 0.44. That supports a large change's direction, and not its size. The other quantities are unchecked. No measured shift was compared for Ba.", "limits": "There is no silicon channel, gate metal or fixed charge, and the layer was put at the interface by hand. The potentials have no explicit long-range electrostatics. PET-MAD's energies favour large dipoles more than r²SCAN's do, so it probably exaggerates differences between layers. The slab's free faces can set its gap. The melt's height is fixed by an assumed volume for each oxide, which the added thickness mostly repeats.", "note": "This is one small glass. Its step scatters from glass to glass by 0.6 to 1.2 V, depending on the layer, so only the mean of many is a prediction. A state's shares are as the DFT code divides it among the atoms, and another division would give other shares.", "zero_of_the_shifts": "The blank only adds HfO₂ to HfO₂, which should shift nothing, yet its vacuum step lies 0.26 ± 0.05 V from that of the stack with no layer, for an unknown cause. So the zero of these shifts is unsure by about that much, and those from the blank were mostly more negative than the measured ones.", "threshold_shift_of_all_cells_V": {"mean": -0.731, "standard_error": 0.082, "cells": 128, "mean_from_the_stack_with_no_layer": -0.466}, "r2SCAN": {"vacuum_step_hafnia_less_silica_eV": -1.926, "slab_gap_eV": 3.851, "highest_filled_state_shares": {"Si": 0.04, "O": 0.96, "Hf": 0.0, "Ta": 0.0, "Ba": 0.0}, "lowest_empty_state_shares": {"Si": 0.02, "O": 0.36, "Hf": 0.04, "Ta": 0.58, "Ba": 0.01}, "threshold_shift_V": 0.131, "largest_force_left_eV_per_angstrom": 0.111, "dopants": {"Ba": {"effective_coordination_number": 5.06, "oxygen_bond_angstrom": 2.699, "share_of_its_oxygens_on_Si": 0.5, "share_of_its_oxygens_on_Hf": 0.44}, "Ta": {"effective_coordination_number": 4.89, "oxygen_bond_angstrom": 1.926, "share_of_its_oxygens_on_Si": 0.37, "share_of_its_oxygens_on_Hf": 0.47}}, "Si_O_Si_bridges": 44, "oxygens_on_one_Si": 9, "O_O_bonds": 0}, "structure_from_the_learned_potentials": {"cell_angstrom": [10.5, 10.5, 30.0], "elements": "Si O O Si O O Si O O O O O O O O O O O Si Si O Si O O O O Si Si O O Si O O Si Si O Si O Si Si O O O O Si Si O O O O O O O Si Si O O O Si Si Si O O Si O O O Si O O O Si O O O O Hf O O O O Hf O O O O Hf O O O O O O Hf O Hf O O Hf O O O O Hf Hf Hf Hf Hf O Hf Hf Hf Hf O Hf Hf Hf O Hf O O O O Hf O Hf O O O O O O O O O O Hf O O Hf O Hf O O O Ta O O O O O Ba O O O Ba Ta Ta O Ba Ba Ta O O O O", "tags": "0010011010001101100100001001101110110010011110000110110111001001011101011112112111121122221212222122122211212111212211221112211122121222112221121111111111111111111111", "positions_angstrom": [[9.808, 4.388, 6.148], [6.827, 3.411, 7.942], [9.695, 6.645, 12.288], [0.954, 9.727, 6.596], [6.502, 7.398, 5.6], [4.874, 6.711, 10.051], [2.978, 4.483, 9.337], [2.878, 5.903, 8.504], [8.618, 7.447, 9.952], [0.759, 0.532, 5.61], [5.803, 4.938, 6.152], [9.678, 7.114, 7.604], [5.088, 6.043, 12.68], [7.624, 1.816, 11.606], [9.866, 4.404, 7.763], [3.022, 8.352, 9.289], [10.11, 1.066, 11.841], [4.779, 7.23, 7.437], [6.358, 0.833, 6.584], [5.978, 2.072, 11.322], [8.28, 4.0, 5.754], [10.03, 7.358, 6.04], [0.396, 3.266, 5.656], [7.738, 0.859, 7.482], [6.084, 3.765, 10.643], [0.888, 8.255, 5.914], [6.811, 3.658, 6.346], [9.024, 1.669, 10.814], [2.613, 9.773, 11.377], [4.859, 0.7, 7.3], [10.457, 4.143, 9.252], [2.867, 7.202, 11.722], [5.668, 2.743, 12.843], [3.263, 0.778, 7.734], [5.78, 3.178, 9.143], [3.278, 4.82, 10.925], [3.914, 7.117, 8.78], [10.159, 9.804, 7.618], [5.219, 3.246, 14.27], [6.037, 6.415, 6.795], [4.265, 3.652, 8.761], [1.088, 0.299, 13.838], [5.938, 1.66, 9.652], [1.542, 3.725, 9.206], [4.151, 6.148, 11.428], [0.844, 1.93, 6.46], [7.196, 6.24, 7.954], [6.655, 10.052, 5.603], [10.175, 5.834, 5.474], [0.995, 3.415, 19.102], [10.425, 5.548, 10.054], [2.39, 1.992, 7.024], [0.676, 8.069, 10.56], [0.927, 1.437, 12.659], [7.415, 8.677, 5.997], [4.81, 2.149, 15.448], [9.552, 3.096, 10.163], [3.156, 0.909, 9.352], [9.21, 0.554, 8.129], [8.287, 7.394, 8.372], [10.423, 3.065, 14.861], [6.299, 2.237, 5.739], [8.869, 8.301, 5.352], [2.256, 8.358, 10.728], [10.222, 1.77, 7.66], [4.732, 0.925, 11.58], [2.226, 1.706, 11.75], [3.267, 0.709, 10.963], [7.6, 8.695, 7.639], [8.975, 0.509, 9.697], [2.43, 9.941, 7.264], [9.99, 6.956, 10.76], [4.855, 3.171, 19.539], [6.391, 4.519, 17.199], [6.253, 8.087, 20.382], [6.294, 9.105, 24.636], [6.245, 4.565, 19.192], [1.603, 5.969, 18.667], [2.796, 9.108, 24.638], [9.826, 0.265, 20.972], [10.014, 1.687, 15.546], [9.843, 9.656, 19.215], [7.667, 3.134, 19.486], [4.541, 6.702, 22.634], [0.617, 2.872, 13.375], [2.21, 1.286, 16.318], [4.539, 2.704, 24.21], [9.792, 6.666, 24.595], [1.043, 9.427, 22.825], [2.793, 3.853, 24.648], [8.464, 8.208, 18.586], [6.29, 1.412, 24.581], [3.401, 3.842, 17.416], [2.793, 0.042, 23.104], [1.035, 1.457, 22.625], [6.295, 0.043, 23.108], [4.539, 1.452, 22.624], [1.051, 0.418, 18.944], [9.794, 0.046, 23.111], [9.794, 9.11, 24.643], [9.75, 2.757, 20.767], [4.544, 9.425, 22.819], [8.043, 1.456, 22.629], [4.544, 7.958, 24.214], [1.03, 1.784, 20.494], [8.102, 1.475, 20.518], [1.04, 2.704, 24.215], [2.868, 4.318, 19.369], [6.288, 3.853, 24.638], [1.068, 6.976, 20.455], [8.014, 7.138, 20.456], [9.563, 4.179, 19.33], [8.046, 7.959, 24.215], [9.808, 8.146, 20.711], [6.291, 5.293, 23.114], [2.791, 5.294, 23.12], [4.614, 7.019, 20.586], [9.175, 4.032, 17.305], [1.043, 7.961, 24.22], [9.791, 1.414, 24.585], [6.259, 5.562, 21.024], [4.541, 5.791, 19.004], [8.319, 0.442, 18.858], [9.793, 5.296, 23.121], [8.046, 6.705, 22.633], [2.705, 9.607, 19.126], [10.019, 5.553, 20.818], [6.262, 0.699, 20.953], [8.044, 4.179, 22.828], [8.047, 9.427, 22.822], [2.74, 5.581, 20.998], [2.793, 6.666, 24.591], [1.7, 9.032, 15.987], [2.789, 1.411, 24.576], [1.042, 4.18, 22.833], [6.296, 6.663, 24.585], [8.652, 8.144, 16.647], [4.246, 0.367, 18.831], [4.538, 4.176, 22.823], [8.041, 2.707, 24.215], [9.79, 3.856, 24.647], [4.41, 1.475, 20.508], [2.732, 0.265, 20.972], [1.039, 6.707, 22.637], [2.635, 6.349, 15.799], [0.809, 0.13, 15.722], [10.457, 7.08, 16.393], [8.046, 5.677, 19.114], [2.891, 8.137, 20.545], [9.819, 9.826, 16.724], [3.734, 4.005, 14.374], [7.481, 5.129, 12.342], [6.492, 4.168, 14.711], [1.221, 3.76, 15.597], [9.206, 4.095, 14.591], [5.125, 6.86, 16.023], [7.917, 4.609, 16.061], [1.714, 7.269, 17.079], [7.899, 6.403, 15.77], [1.372, 5.753, 13.6], [6.261, 0.505, 17.19], [2.986, 2.998, 15.908], [2.763, 2.793, 20.752], [0.949, 8.38, 18.796], [3.374, 8.238, 17.782], [6.906, 8.866, 16.139]]}, "structure_after_r2SCAN": {"cell_angstrom": [10.5, 10.5, 30.0], "elements": "Si O O Si O O Si O O O O O O O O O O O Si Si O Si O O O O Si Si O O Si O O Si Si O Si O Si Si O O O O Si Si O O O O O O O Si Si O O O Si Si Si O O Si O O O Si O O O Si O O O O Hf O O O O Hf O O O O Hf O O O O O O Hf O Hf O O Hf O O O O Hf Hf Hf Hf Hf O Hf Hf Hf Hf O Hf Hf Hf O Hf O O O O Hf O Hf O O O O O O O O O O Hf O O Hf O Hf O O O Ta O O O O O Ba O O O Ba Ta Ta O Ba Ba Ta O O O O", "tags": "0010011010001101100100001001101110110010011110000110110111001001011101011112112111121122221212222122122211212111212211221112211122121222112221121111111111111111111111", "positions_angstrom": [[9.808, 4.388, 6.148], [6.827, 3.411, 7.942], [9.723, 6.847, 12.261], [0.954, 9.727, 6.596], [6.502, 7.398, 5.6], [4.892, 6.722, 10.024], [2.993, 4.501, 9.361], [2.878, 5.903, 8.504], [8.646, 7.512, 9.938], [0.759, 0.532, 5.61], [5.803, 4.938, 6.152], [9.678, 7.114, 7.604], [5.269, 6.114, 12.582], [7.631, 1.877, 11.617], [9.866, 4.404, 7.763], [3.077, 8.39, 9.287], [10.1, 1.182, 11.878], [4.779, 7.23, 7.437], [6.358, 0.833, 6.584], [5.997, 2.198, 11.371], [8.28, 4.0, 5.754], [10.03, 7.358, 6.04], [0.396, 3.266, 5.656], [7.738, 0.859, 7.482], [6.081, 3.814, 10.632], [0.888, 8.255, 5.914], [6.811, 3.658, 6.346], [9.019, 1.723, 10.81], [2.688, 9.845, 11.398], [4.859, 0.7, 7.3], [10.462, 4.19, 9.259], [2.95, 7.273, 11.749], [5.805, 2.918, 12.926], [3.263, 0.778, 7.734], [5.777, 3.179, 9.144], [3.333, 4.858, 10.927], [3.914, 7.117, 8.78], [10.159, 9.804, 7.618], [5.491, 3.586, 14.329], [6.037, 6.415, 6.795], [4.265, 3.652, 8.761], [1.146, 0.696, 13.885], [5.95, 1.684, 9.702], [1.542, 3.766, 9.238], [4.21, 6.178, 11.43], [0.844, 1.93, 6.46], [7.196, 6.24, 7.954], [6.655, 10.052, 5.603], [10.175, 5.834, 5.474], [1.228, 4.182, 19.151], [10.391, 5.603, 10.054], [2.39, 1.992, 7.024], [0.762, 8.128, 10.54], [0.913, 1.711, 12.614], [7.415, 8.677, 5.997], [4.996, 2.576, 15.554], [9.532, 3.151, 10.15], [3.187, 0.928, 9.35], [9.21, 0.554, 8.129], [8.287, 7.394, 8.372], [10.66, 3.606, 14.703], [6.299, 2.237, 5.739], [8.869, 8.301, 5.352], [2.345, 8.421, 10.734], [10.222, 1.77, 7.66], [4.685, 1.152, 11.662], [2.182, 1.825, 11.645], [3.27, 0.813, 10.967], [7.6, 8.695, 7.639], [8.998, 0.547, 9.707], [2.43, 9.941, 7.264], [10.043, 7.052, 10.724], [5.109, 3.956, 19.581], [6.622, 5.239, 17.173], [6.502, 8.842, 20.375], [6.553, 9.92, 24.674], [6.498, 5.336, 19.176], [1.833, 6.722, 18.756], [3.055, 9.923, 24.676], [10.086, 1.057, 21.008], [10.231, 2.314, 15.545], [10.081, 10.419, 19.251], [7.908, 3.919, 19.55], [4.8, 7.517, 22.672], [0.598, 3.202, 13.185], [2.391, 1.899, 16.312], [4.798, 3.52, 24.248], [10.052, 7.481, 24.633], [1.302, 10.242, 22.863], [3.052, 4.668, 24.686], [8.714, 8.943, 18.661], [6.549, 2.227, 24.619], [3.538, 4.473, 17.449], [3.052, 0.857, 23.143], [1.294, 2.272, 22.663], [6.554, 0.858, 23.146], [4.798, 2.267, 22.662], [1.297, 1.185, 18.978], [10.053, 0.861, 23.149], [10.053, 9.925, 24.681], [9.994, 3.546, 20.815], [4.803, 10.24, 22.857], [8.302, 2.271, 22.667], [4.804, 8.774, 24.253], [1.271, 2.562, 20.526], [8.355, 2.256, 20.557], [1.299, 3.519, 24.253], [3.12, 5.071, 19.393], [6.547, 4.668, 24.676], [1.32, 7.763, 20.516], [8.274, 7.889, 20.487], [9.804, 4.944, 19.366], [8.305, 8.774, 24.254], [10.056, 8.932, 20.772], [6.55, 6.108, 23.152], [3.05, 6.109, 23.158], [4.872, 7.772, 20.607], [9.393, 4.688, 17.339], [1.302, 8.776, 24.258], [10.05, 2.229, 24.624], [6.52, 6.333, 21.036], [4.791, 6.556, 18.997], [8.577, 1.221, 18.899], [10.052, 6.111, 23.159], [8.305, 7.52, 22.671], [2.955, 10.392, 19.173], [10.235, 6.348, 20.858], [6.517, 1.486, 20.998], [8.303, 4.994, 22.866], [8.306, 10.242, 22.861], [3.013, 6.358, 21.036], [3.052, 7.48, 24.629], [1.925, 9.66, 16.009], [3.048, 2.226, 24.614], [1.301, 4.995, 22.871], [6.555, 7.478, 24.624], [8.885, 8.729, 16.732], [4.5, 1.139, 18.878], [4.797, 4.991, 22.861], [8.3, 3.522, 24.253], [10.049, 4.67, 24.685], [4.669, 2.259, 20.54], [2.985, 1.051, 21.006], [1.298, 7.522, 22.675], [2.885, 6.969, 15.976], [0.981, 0.742, 15.776], [10.729, 7.744, 16.424], [8.297, 6.446, 19.098], [3.162, 8.914, 20.579], [10.028, 10.449, 16.822], [4.122, 4.514, 14.453], [7.617, 5.221, 12.185], [6.877, 4.37, 14.734], [1.518, 4.3, 15.315], [9.527, 4.75, 14.571], [5.368, 7.487, 16.096], [8.175, 5.18, 16.035], [1.992, 8.001, 17.177], [8.182, 6.985, 15.749], [1.135, 6.732, 13.975], [6.532, 1.118, 17.233], [3.232, 3.589, 15.92], [3.014, 3.565, 20.776], [1.204, 9.142, 18.862], [3.625, 9.0, 17.828], [7.158, 9.444, 16.225]]}, "run_times": ["melt and quench of 2 cells with the learned potential PET-MAD, 64 runs (166 atoms): 1,967 to 9,373 s each on 4 vCPUs (AMD EPYC, Intel Xeon).", "r²SCAN relaxation, 128 runs (166 atoms): 128 to 1,095 s each on 16 vCPUs (AMD EPYC, Intel Xeon).", "HSE06 single point, 4 runs (166 atoms): 546 to 1,048 s each on 16 vCPUs (AMD EPYC, Intel Xeon)."]}